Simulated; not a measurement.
{"formula": "Mn5Ti(PO4)6", "space_group": "P1", "property": "band gap and magnetic moments under pressure", "method": {"name": "r²SCAN+U (U = 1.7 eV on Mn and 1.4 eV on Ti), from cells of slightly less and more volume with the shape and atoms relaxed, at 0 K", "program": "dft", "known_error": "In our tests of r²SCAN on nine mostly stiff crystals without moments, the gap's dE/d ln V was on average 1.0 eV from the measured one and its dE/dP 7 meV per GPa, though a soft crystal's error per GPa can be many times that, and those tests say nothing of a magnet's slopes."}, "notes": ["The remaining notes are on the crystal's structure and ground state.", "In our tests on oxides of divalent Mn or Ni, the gap in r²SCAN with a U was mostly too narrow, by up to 1.8 eV.", "r²SCAN+U can choose the wrong magnetic order, or give one to a crystal that really has none."], "caution": "Some of these results are doubtful; see the notes after them.", "structure": {"cell": {"a": 8.374, "b": 8.447, "c": 8.545, "alpha": 119.58, "beta": 118.69, "gamma": 90.01}, "sites": [["Mn", "1a", 0, 0, 0], ["Mn", "1a", 0.0651, 0.3502, 0.7042], ["Mn", "1a", 0.4963, 0.4972, 0.9917], ["Mn", "1a", 0.5658, 0.8535, 0.71], ["Mn", "1a", 0.6354, 0.2072, 0.4119], ["Ti", "1a", 0.1315, 0.7124, 0.4178], ["P", "1a", 0.3165, 0.8085, 0.9113], ["P", "1a", 0.3196, 0.3932, 0.2058], ["P", "1a", 0.3239, 0.1117, 0.5079], ["P", "1a", 0.7982, 0.8878, 0.484], ["P", "1a", 0.8127, 0.3113, 0.2011], ["P", "1a", 0.8241, 0.61, 0.9241], ["O", "1a", 0.1311, 0.8428, 0.8913], ["O", "1a", 0.1372, 0.2325, 0.0781], ["O", "1a", 0.1423, 0.0651, 0.3066], ["O", "1a", 0.3049, 0.6119, 0.8886], ["O", "1a", 0.3116, 0.41, 0.0284], ["O", "1a", 0.3153, 0.2789, 0.697], ["O", "1a", 0.3174, 0.7733, 0.7148], ["O", "1a", 0.3223, 0.5895, 0.3699], ["O", "1a", 0.3306, 0.9446, 0.5398], ["O", "1a", 0.497, 0.9642, 0.1096], ["O", "1a", 0.5015, 0.3632, 0.3381], ["O", "1a", 0.5081, 0.1626, 0.526], ["O", "1a", 0.626, 0.7278, 0.2631], ["O", "1a", 0.6308, 0.3492, 0.0782], ["O", "1a", 0.6345, 0.5439, 0.8929], ["O", "1a", 0.7736, 0.9053, 0.6559], ["O", "1a", 0.8038, 0.1175, 0.0287], ["O", "1a", 0.8069, 0.7762, 0.8929], ["O", "1a", 0.823, 0.0823, 0.5079], ["O", "1a", 0.8288, 0.3031, 0.3843], ["O", "1a", 0.8575, 0.4517, 0.7637], ["O", "1a", 0.9865, 0.8461, 0.5162], ["O", "1a", 0.9922, 0.4701, 0.3128], ["O", "1a", 0.9941, 0.6831, 0.1522]], "relaxed_in": "r²SCAN+U (U = 1.7 eV on Mn and 1.4 eV on Ti)", "starting_structure": "a calculated one from the Materials Project"}, "values": {"gap_slope_with_pressure_meV_per_GPa": null, "gap_slope_with_log_volume_eV": null, "least_direct_gap_slope_with_log_volume_eV": -0.05, "log_moment_slope_with_log_volume": 0.19, "hydrostatic_bulk_modulus_GPa": 128}, "ground_state": {"method": "r²SCAN+U", "program": "dft", "energy_above_hull_meV_per_atom": 37, "band_gap_eV": 0.72, "magnetic_order": "ferrimagnetic", "kind_of_order_is_decided_in_this_method": false}, "notes_on_the_results": {"notes": ["With 2% less and more volume (steps of 0.02 in ln V), and the shape and atoms relaxed, in the same magnetic order, the pressure changes by +2.62 and −2.50 GPa, which is a bulk modulus of 128 GPa. Each 1% of volume changes a by 0.26%, b by 0.29% and c by 0.32%, and the angles too.", "The r²SCAN+U gap changes by −12 meV when squeezed and by +3 meV when stretched. Those make no single slope. The squeezed side alone gives a dE/d ln V of 0.59 eV and the stretched side 0.15, and neither counts as a result.", "The least direct gap changes by −2 meV when squeezed and by −4 meV when stretched, so its dE/d ln V is −0.05 eV and its dE/dP is 0.4 meV per GPa. The two sides differ, so that slope is rough.", "The integral of the spin density's size, which is 0.60 μB per atom, changes by −0.35% when squeezed and by +0.43% when stretched, so d ln m/d ln V is 0.19. The net moment doesn't change.", "A slope of under 1 eV in the volume is within the method's error, so even its sign is unsure.", "The remaining notes are on the crystal's structure and ground state.", "The magnetic order is undecided, since the lowest states are too close to rank with confidence."]}, "run_times": {"this_property": ["r²SCAN+U relaxation in a fixed cell, 11 runs (36 atoms, 5×5×5 k-mesh, spin-polarised): from 5.7 min (4 steps) to 15 min (8 steps) on 16 vCPUs, summing to 1.8 h.", "r²SCAN+U single point with band energies, 3 runs (36 atoms, 5×5×5 k-mesh, spin-polarised): from 2.5 min to 2.6 min (both of those: bands at 51 k-points) on 16 vCPUs (AMD EPYC), summing to 7.6 min.", "Together these used 31 vCPU-hours."]}}